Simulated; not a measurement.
{"formula": "Sr6N2Te3", "space_group": "R-3c", "property": "refractive index and optical absorption", "method": {"name": "r²SCAN+rVV10 by independent particles, moved to HSE06's gap, without excitons, local fields, phonons or spin–orbit coupling", "program": "dft", "known_error": "In our tests on 54 crystals with direct gaps over 1.2 eV, it missed the refractive index measured below the gap by 3% on average, while Abbe numbers were about a quarter too high, and absorption near the edge was often only half the measured."}, "notes": ["If p, d or f levels of Te form a band edge, spin–orbit coupling mixes them, which can brighten a weak or forbidden transition, though not one that parity forbids.", "The onsets share the error of HSE06's gap. In our tests on 150 semiconductors to which it gave 1 to 4 eV, HSE06 missed the measured gap by 0.3 eV on average, and was up to about 1 eV too narrow in ionic ones.", "The remaining notes are on the crystal's structure and ground state.", "The gap in r²SCAN+rVV10 is typically 20 to 30% too narrow, by our tests."], "values": {"refractive_index_at_long_wavelengths": 2.39, "electronic_permittivity": 5.72, "refractive_index_at_589_nm": 2.59, "refractive_index_at_589_nm_by_polarisation": {"across c": 2.62, "along c": 2.55}, "birefringence_at_long_wavelengths": 0.047, "birefringence_at_589_nm": 0.071, "abbe_number": null, "onset_of_direct_absorption_at_1_per_μm_eV": 2.87, "onset_above_band_gap_eV": 0.37, "onset_of_direct_absorption_at_10_per_μm_eV": 3.15, "direct_absorption_at_589_nm_per_μm": 0, "efficiency_of_an_ideal_solar_cell_0.5_μm_thick_by_direct_absorption_percent": 6.6}, "structure": {"cell": {"a": 12.637, "c": 13.842}, "sites": [["Sr", "36f", 0.0253, 0.1638, 0.3807], ["N", "6a", 0, 0, 0.25], ["N", "6b", 0, 0, 0], ["Te", "18e", 0.3799, 0, 0.25]], "relaxed_in": "r²SCAN+rVV10", "starting_structure": "a guess, made by putting other elements into another crystal's structure, and relaxing or resizing it with learned potentials"}, "ground_state": {"method": "r²SCAN+rVV10", "program": "dft", "energy_above_hull_meV_per_atom": 0, "magnetic_order": "none"}, "notes_on_the_results": {"notes": ["Every transition is moved up by 0.43 eV, which makes the least direct gap 2.50 eV, as in HSE06. That is also its band gap.", "The transition across r²SCAN+rVV10's least direct gap, at Γ, is weak: its Kane energy 2|p|²/m is 0.52 eV, as a mean over polarisations (0.00 across c and 1.6 along c). The first transition at that point whose mean Kane energy is 1 eV or more lies 0.36 eV higher.", "Direct absorption that is under 1 per μm, but can still matter in a thick piece, begins at the least direct gap of 2.50 eV.", "The polarisations' onsets lie close together: their spread, from where one reaches 1 per μm to where all do, is 0.05 eV.", "Up to 10 eV, the mean ε₂, smoothed by 0.1 eV, has peaks of 5.4 at 3.5 eV and 8.3 at 5.8 eV.", "The mean index rises by 0.2110 from 656 to 486 nm, for an Abbe number of 7.6, which doesn't count, since the crystal absorbs at or near those wavelengths.", "Sunlight (AM1.5G) offers 6.2 mA/cm² above the band gap of 2.50 eV, of which a film 500 nm thick on a mirror, with no reflection at its front, absorbs 3.3. With only the radiative loss of a perfect absorber with that gap, a film's efficiency would be 6.6%."]}, "run_times": {"this_property": ["HSE06 single point with band energies (22 atoms, 3×3×3 k-mesh, bands at 4 k-points): 60 s on 16 vCPUs (AMD EPYC).", "r²SCAN+rVV10 single point with independent-particle optics (22 atoms, 32 k-points, 291 bands, k·p interpolation between the k-points): 2.5 min on 4 vCPUs (AMD EPYC).", "r²SCAN+rVV10 single point with independent-particle optics (22 atoms, 32 k-points, 1 k-point for the optics, 101 empty bands): 43 s on 4 vCPUs (AMD EPYC).", "Together these used 29 vCPU-minutes."]}}